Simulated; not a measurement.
{"fragment": "Ru(Me-amd)2(CO)2", "formula": "RuC10H18N4O2", "covered_by": "NH*, 10 in the cell, or 5.9 a nm²", "abbreviations": {"Me-amd": "N,N'-dimethylacetamidinate, C4H9N2"}, "face": "Ru(10-15)", "about": "Part of a network of reactions for the thermal atomic layer deposition of Ru on itself. The slab was cut from the crystal at rev-vdW-DF2's lattice (a = 2.711, c = 4.276 Å), and is 7.2 Å thick, with its lowest 50% of atoms held. It has narrow (0001) terraces, between steps of both close-packed sorts. In rev-vdW-DF2's tests of this slab with Cl, CO and an adatom, a finer k-mesh than the energies' moved an energy of adsorption by up to 0.01 eV (0.6%), a wider cell (where the site was the same) by 0.01 eV (0.6%), and more held layers by 0.13 eV (7.0%), where the percentages are of those energies' mean size.", "method": "Plane-wave PAW DFT in our DFT code. rev-vdW-DF2 made the structures and vibrations, from starts that learned potentials proposed, and r²SCAN+rVV10, optB88-vdW and RPBE are single points on those structures. optB88-vdW is close kin to rev-vdW-DF2, so their agreement shows little. RPBE has no dispersion, so it binds large fragments too weakly, to the slab and to each other. A star marks what is adsorbed. Energies are electronic, with no zero-point energy unless they say so. PET-MAD ran with D3 dispersion. The slab is Ru100, with its lowest 50 atoms held, in a cell of 1.69 nm² by 30 Å, with a dipole correction. Its k-mesh is 2×2 shifted for structures and 2×2 shifted for energies, which are extrapolated from a Gaussian smearing of 0.2 eV. Each energy had a search for lower electronic states. rev-vdW-DF2's also tested for a magnet, and the other methods have spin only where it found one. In a bond or a structure the slab's atoms are marked (s) and the layer's (l), and z is from the slab's highest atom under the layer alone. Atoms count as bonded within 1.22 times the sum of their covalent radii plus 0.1 Å, and hollows of different stacking aren't told apart. Wavenumbers are with the slab held still, so by the reduced mass the stretch of a bond to one of its atoms is too low, by up to about half where that atom is much the lighter. The layer is held still too, so the stretch of a heavy atom's bond to one of its light atoms can be several times too low. The layer's copies are spectators, and whatever the equation names is added to them. Every structure has that same count, which stay whole on the slab but are arranged anew, and its energy is taken against the layer alone, as its own search arranged it, which needn't be the lowest way. What is added can squeeze the spectators into the rest of a small cell, which can cost more than on a wide face at this coverage. Only a metal atom that is added, bare or in a complex, may bond to spectators, and not if one of its ligands is their like. Any other bond to one counts as another species, and so as another step. Whether such a layer would form, or last at a process's temperature, isn't tested here.", "the_layer_alone_in_rev-vdW-DF2": {"copies_by_their_bonds": {"N to 3 Ru": 8, "N to 4 Ru": 2}}, "known_errors": ["Against 9 binding energies of H, O and small molecules on Ru, Rh and Ir, derived from measurements, the mean absolute error was 0.33 eV (29% of the mean size) in rev-vdW-DF2, 0.49 (43%) in r²SCAN+rVV10, 0.33 (29%) in optB88-vdW and 0.29 (25%) in RPBE. In rev-vdW-DF2, all of them were too strong. RPBE's error is mostly that of NH₃ and two alkanes, which it binds too weakly or not at all. In rev-vdW-DF2, 7 differences between them of over 0.2 eV (0.61 on average) were 25% off, and 100% had the right sign. So rev-vdW-DF2 missed our pass mark (0.2 eV and 25%, with differences under 50% off and 85% right in sign). Trends between faces are barely tested. No measured case had a halogen, a precursor or a large ligand, or was on Mo or a compound.", "In all 26 whole reactions that were checked against tabulated enthalpies (of metal halides, carbonyls and RuO₄), all four methods put the way from the gaseous precursor to the film too far uphill, by a mean 1.6 to 1.9 eV a molecule (47% to 57% of the mean size). Their spread doesn't show this error, and how it's shared among the steps is unknown.", "That check is of clean faces. Among spectators only two values were checked, water's binding among O on Ru and CO's barrier to burning among O on Rh (with 0.44 of a layer, against the measured 0.5), and the mean absolute error was 0.18 eV (20% of the mean size) in rev-vdW-DF2, 0.33 (37%) in r²SCAN+rVV10, 0.18 (21%) in optB88-vdW and 0.27 (30%) in RPBE. These are too few for a pass.", "A lower arrangement may exist. A fragment that is no step's reactant has seldom had such a start.", "Of 161 random states and tops on covered faces, a search twice as long from another seed found one lower by over 0.1 eV for 29 (18%), by 1.12 eV at most, and only a higher one for 25. It found one for 1 of the 2 that had none.", "In 14 random cases with no spin in the narrower cells, VASP's r²SCAN+rVV10 gave the saddles' heights over their two ends within 0.008 eV of this program's on average (1.0% of their mean size), and 0.04 eV at worst."], "search": "The learned potential PET-MAD relaxed 56 starts, and then 32 changes to the lowest. The starts brought the free molecule down onto the layer or into a hole in it, or took its poses from the clean face, so a lower form may lie behind a barrier. One more had DFT's state on the clean face, held while the spectators settled. Another learned potential relaxed the lowest again. DFT relaxed 8 of the proposed structures. The given state is from one that was taken from the path of a step.", "reaction": "Ru(Me-amd)2(CO)2(g) → Ru(Me-amd)2(CO)2*", "its_energy_eV": {"covered": {"rev-vdW-DF2": -2.89, "r²SCAN+rVV10": -3.6, "optB88-vdW": -2.84, "RPBE": 1.3, "range": "4.90 eV, 184% of their mean size (0.76 eV without RPBE)", "signs": "differ, but only by RPBE's"}, "clean": {"rev-vdW-DF2": -5.67, "r²SCAN+rVV10": -6.44, "optB88-vdW": -5.54, "RPBE": -1.88}}, "rise_from_the_clean_face_eV": {"rev-vdW-DF2": 2.78, "r²SCAN+rVV10": 2.83, "optB88-vdW": 2.7, "RPBE": 3.19, "range": "0.49 eV, 17% of their mean size (0.13 eV without RPBE)", "signs": "agree"}, "entrance": "PET-MAD pressed the molecule through the layer onto the slab and lifted it off in several ways, and DFT relaxed only the highest point of the lowest one or two, with the height of its centre held and springs that keep its bonds from stretching far, which can raise it. A point whose layer then moved by over 0.8 Å is passed over, so the easiest way in may be lower. It lay 3.0 Å from the slab, and at -0.66 eV against the free molecule in rev-vdW-DF2. So no clear barrier over the gas was seen, but the potential may hide one further in.", "in_rev-vdW-DF2": {"bonded": "Ru to 2 Ru; N to 1 Ru (×3); C to 1 Ru (×3); N to 2 Ru; O to 1 Ru", "bonded_on_the_clean_face": "Ru to 2 Ru; N to 1 Ru (×3); C to 1 Ru (×3); N to 2 Ru; O to 1 Ru", "bonds_to_the_slab_Å": {"Ru1–Ru(s)": [3.01, 3.04], "N6–Ru(s)": [2.09], "C7–Ru(s)": [2.11], "N12–Ru(s)": [2.07], "N21–Ru(s)": [2.16], "C22–Ru(s)": [2.17], "N27–Ru(s)": [2.07, 2.24], "C32–Ru(s)": [2.03], "O33–Ru(s)": [2.21]}, "own_bonds_Å": {"Ru1–N6": 2.09, "C2–N6": 1.46, "N6–C7": 1.41, "C7–C8": 1.5, "Ru1–N12": 2.3, "C7–N12": 1.44, "N12–C13": 1.46, "Ru1–N21": 2.17, "C17–N21": 1.47, "N21–C22": 1.45, "C22–C23": 1.52, "C22–N27": 1.39, "N27–C28": 1.47, "Ru1–C32": 1.95, "C32–O33": 1.25, "Ru1–C34": 1.83, "C34–O35": 1.17}, "bader_charge_e": -1.31, "bader_charges_e": {"Ru1": 0.89, "C2": 0.33, "N6": -1.02, "C7": 0.57, "C8": 0.03, "N12": -0.98, "C13": 0.33, "C17": 0.29, "N21": -0.95, "C22": 0.61, "C23": 0.02, "N27": -1.03, "C28": 0.32, "C32": 0.48, "O33": -1.11, "C34": 0.88, "O35": -1.14}, "work_function_eV": {"the_layer_alone": 3.76, "with_it": 3.51}, "wavenumbers_cm-1": "64 70 77 102 107 121 125 142 143 160 169 174 187 197 215 223 237 261 269 272 276 292 308 312 319 331 339 359 369 373 406 427 437 451 466 470 496 507 515 532 536 563 580 627 654 735 740 882 919 996 1005 1006 1017 1056 1065 1073 1075 1078 1085 1094 1102 1117 1126 1186 1203 1290 1296 1342 1347 1362 1378 1383 1387 1388 1393 1406 1409 1420 1423 1424 1431 1434 1441 1443 1453 1460 1897 2754 2889 2893 2893 2900 2908 2926 2950 2954 2962 2986 2988 2989 3014 3020 3021 3033 3057", "to_the_nearest_spectators_Å": ["H29–H(l) 2.07", "C28–H(l) 2.37", "O33–N(l) 2.71"], "structure_Å": "Ru1 0.00 0.00 1.48; C2 -0.42 2.96 2.43; H3 0.03 3.96 2.52; H4 -0.65 2.57 3.44; H5 -1.36 3.04 1.87; N6 0.46 2.02 1.74; C7 1.83 1.92 2.01; C8 2.55 2.88 2.92; H9 2.28 3.91 2.66; H10 3.64 2.78 2.77; H11 2.32 2.71 3.98; N12 2.18 0.52 2.01; C13 2.80 0.03 3.24; H14 2.94 -1.06 3.19; H15 3.79 0.50 3.42; H16 2.16 0.25 4.11; C17 1.32 -2.67 1.63; H18 2.11 -2.03 1.23; H19 1.50 -3.70 1.24; H20 1.40 -2.70 2.73; N21 0.01 -2.15 1.21; C22 -1.02 -3.06 1.66; C23 -0.73 -3.94 2.86; H24 -1.55 -4.65 3.02; H25 -0.61 -3.34 3.79; H26 0.18 -4.54 2.72; N27 -2.34 -2.68 1.47; C28 -3.30 -2.89 2.56; H29 -4.25 -2.41 2.28; H30 -3.49 -3.95 2.78; H31 -2.94 -2.40 3.48; C32 -1.87 0.34 1.07; O33 -2.90 0.62 1.72; C34 -0.46 -0.27 3.23; O35 -0.84 -0.50 4.32; Ru(s) -0.31 -1.85 -0.91; Ru(s) -1.69 0.59 -0.94; Ru(s) 1.53 2.37 -0.03; Ru(s) 2.90 0.01 0.13; Ru(s) -1.63 -4.02 -0.18; Ru(s) -2.88 -1.64 -0.24; Ru(s) -4.20 0.80 -0.06; H(l) -5.51 -1.52 0.90; H(l) -4.41 -4.02 0.79; N(l) -5.27 1.85 1.28"}, "doubts": ["Some of these results are doubtful; see the notes after them."], "notes_on_the_results": {"doubts": ["In rev-vdW-DF2 1 of 4 starts of Ru(Me-amd)2(CO)2* on the clean face didn't stay as they were. The lowest of those became Ru(Me-amd)(CO)2* + Me-amd*, 0.19 eV below the given state, which may be short-lived."]}, "run_times": ["a search for a fragment's layers with the learned potential PET-MAD (170 atoms): 4,888 s on 16 vCPUs (AMD EPYC).", "anneals by molecular dynamics, and relaxations with a learned potential, and not DFT (120 atoms): 128 s on one shared H100.", "relaxations with a learned potential, and not DFT, 2 runs (120 to 155 atoms): 1 to 3 s each on one shared H100.", "rev-vdW-DF2 relaxation of a slab in our DFT code, 13 runs (120 to 155 atoms): 234 to 2,445 s each on 16 vCPUs (AMD EPYC, Intel Xeon).", "rev-vdW-DF2 single point on a slab in our DFT code, with a search for lower electronic states, 5 runs (120 to 155 atoms): 76 to 1,286 s each on 16 vCPUs (AMD EPYC, Intel Xeon).", "a search for a fragment's poses with the learned potential PET-MAD (135 atoms): 2,408 s on 16 vCPUs (AMD EPYC).", "a search for a fragment's poses among spectators with the learned potential PET-MAD (155 atoms): 2,909 s on 16 vCPUs (Intel Xeon).", "a search for spectators' places around a held fragment with the learned potential PET-MAD (155 atoms): 175 s on 16 vCPUs (AMD EPYC).", "r²SCAN+rVV10 single point on a slab in our DFT code, with a search for lower electronic states, 3 runs (120 to 155 atoms): 637 to 1,364 s each on 16 vCPUs (Intel Xeon).", "optB88-vdW single point on a slab in our DFT code, with a search for lower electronic states, 3 runs (120 to 155 atoms): 104 to 201 s each on 16 vCPUs (AMD EPYC, Intel Xeon).", "RPBE single point on a slab in our DFT code, with a search for lower electronic states, 3 runs (120 to 155 atoms): 86 to 153 s each on 16 vCPUs (AMD EPYC, Intel Xeon).", "rev-vdW-DF2 force constants of an adsorbate by finite differences in our DFT code, 6 runs (155 atoms): 1,994 to 3,966 s each on 16 vCPUs (AMD EPYC, Intel Xeon).", "rev-vdW-DF2 relaxation with a molecule's height held in our DFT code, with the learned potential PET-MAD choosing the steps, 2 runs (155 atoms): 1,024 to 1,646 s each on 16 vCPUs (AMD EPYC)."]}